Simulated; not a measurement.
{"formula": "C7H10B2O5", "space_group": "P-1", "property": "spin–orbit splittings at the band edges", "method": {"name": "r²SCAN with spin–orbit coupling", "program": "dft", "known_error": "In our tests on 11 semiconductors with no atom heavier than tellurium, r²SCAN's split-off energies were typically 5% under the measured ones (in Carrier and Wei, arXiv:cond-mat/0403409), while its gaps are usually too narrow, and its spin splittings have had only one test against measurement (Sakano et al., arXiv:1205.3005)."}, "notes": ["The bands, and so the gap, were made self-consistent with spin–orbit coupling, with no atom moved.", "The crystal has an inversion, which with time reversal keeps every level twofold, so no band's spins are split.", "Coordinates of k are in the reciprocal axes of the conventional cell.", "The remaining notes are on the crystal's structure and ground state.", "In a crystal of molecules, the gap in r²SCAN+rVV10 was typically 35 to 45% narrower than by G₀W₀ in our tests."], "values": {"r²SCAN_gap_without_the_coupling_eV": 3.86, "r²SCAN_gap_with_the_coupling_eV": 3.86, "valence_top_at": "zone-boundary point k = (0.5, 0.5, 0.5)", "conduction_bottom_at": "zone-boundary point k = (0.5, 0, 0.5)", "valence_spin_splitting_meV": 0, "valence_spin_splitting_coefficient_α_eV_Å": 0, "conduction_spin_splitting_meV": 0, "conduction_spin_splitting_coefficient_α_eV_Å": 0}, "structure": {"cell": {"a": 4.961, "b": 7.542, "c": 12.198, "alpha": 77.94, "beta": 80.51, "gamma": 77.41}, "sites": [["C", "2i", 0.0438, 0.0199, 0.2955], ["C", "2i", 0.0696, 0.8726, 0.2392], ["C", "2i", 0.1002, 0.1282, 0.8417], ["C", "2i", 0.163, 0.8255, 0.7332], ["C", "2i", 0.1739, 0.5678, 0.3413], ["C", "2i", 0.3056, 0.9705, 0.8656], ["C", "2i", 0.3365, 0.8197, 0.8127], ["H", "2i", 0.0155, 0.5248, 0.3058], ["H", "2i", 0.0873, 0.6092, 0.4226], ["H", "2i", 0.1885, 0.7101, 0.6897], ["H", "2i", 0.2389, 0.4176, 0.9951], ["H", "2i", 0.3076, 0.1455, 0.5], ["H", "2i", 0.3491, 0.4532, 0.3518], ["H", "2i", 0.3447, 0.633, 0.0932], ["H", "2i", 0.443, 0.9653, 0.9272], ["H", "2i", 0.4661, 0.7891, 0.3581], ["H", "2i", 0.4979, 0.6999, 0.8328], ["B", "2i", 0.0639, 0.2913, 0.9072], ["B", "2i", 0.2296, 0.016, 0.3885], ["O", "2i", 0.175, 0.1582, 0.4459], ["O", "2i", 0.1874, 0.5928, 0.0737], ["O", "2i", 0.2772, 0.718, 0.265], ["O", "2i", 0.2866, 0.3208, 0.9484], ["O", "2i", 0.4481, 0.8715, 0.4118]], "relaxed_in": "r²SCAN+rVV10", "starting_structure": "a measured one from the Crystallography Open Database"}, "ground_state": {"method": "r²SCAN+rVV10", "program": "dft", "energy_above_hull_meV_per_atom": 207, "magnetic_order": "none"}, "notes_on_the_results": {"notes": ["Without the coupling, neither edge is a threefold level that lies clear of the other bands, so no split-off energy is given.", "The remaining notes are on the crystal's structure and ground state.", "Its volume ends 5% smaller than in the measured structure from which it began. The calculation leaves out thermal and zero-point expansion."]}, "run_times": {"this_property": ["r²SCAN single point, 2 runs (48 atoms): 8 s (24 k-points) and 17 s (112 k-points) on 16 vCPUs (AMD EPYC).", "r²SCAN single point with band energies, 2 runs (48 atoms, 24 k-points): 12 s (bands at 54 k-points) and 19 s (bands at 115 k-points) on 16 vCPUs (AMD EPYC).", "r²SCAN+SOC single point with band energies (48 atoms, 24 k-points, with a search for the band edges over many further k-points): 19 s on 16 vCPUs (AMD EPYC).", "Together these used 20 vCPU-minutes."]}}